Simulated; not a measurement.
{"formula": "Mg3WPd12", "space_group": "P4/mmm", "property": "electric field gradients and quadrupole couplings", "method": {"name": "r²SCAN", "program": "our DFT code", "known_error": "In our tests on 74 crystals, 83 quadrupole couplings of various elements lay typically 10% from the measured ones, and within 25% four times in five, though small ones can be far off."}, "notes": ["The gradients are for atoms at rest. Vzz is the tensor's principal value of largest size. A coupling is the size of eQVzz/h, for the isotope's tabulated quadrupole moment Q (Stone, IAEA, INDC(NDS)-0833, 2021). A site's number counts its element's sites in the structure's order.", "Spin–orbit coupling is left out, which can move the gradients at and beside W. In our tests it moved some heavy elements' by next to nothing, and Bi's in Bi₂Se₃ by over half.", "We haven't compared a gradient at W with measurement, so the known error doesn't cover it."], "caution": "Some of these results are doubtful; see the notes after them.", "structure": {"cell": {"a": 3.907, "c": 15.837}, "sites": [["Mg", "1a", 0, 0, 0], ["Mg", "2g", 0, 0, 0.2484], ["W", "1b", 0, 0, 0.5], ["Pd", "1c", 0.5, 0.5, 0], ["Pd", "1d", 0.5, 0.5, 0.5], ["Pd", "2h", 0.5, 0.5, 0.2539], ["Pd", "4i", 0, 0.5, 0.1258], ["Pd", "4i", 0, 0.5, 0.3816]], "relaxed_in": "r²SCAN", "starting_structure": "a calculated one from the Alexandria database"}, "values": {"sites": {"Mg1": {"Vzz_1e21_V_per_m2": 0.09, "asymmetry": 0.0, "Vzz_axis": "along c", "isotope": "25Mg", "quadrupole_coupling_size_MHz": 0.452, "highest_NQR_line_MHz": 0.136}, "Mg2": {"Vzz_1e21_V_per_m2": 0.19, "asymmetry": 0.0, "Vzz_axis": "along c", "isotope": "25Mg", "quadrupole_coupling_size_MHz": 0.892, "highest_NQR_line_MHz": 0.268}, "W": {"Vzz_1e21_V_per_m2": -1.1, "asymmetry": 0.0}, "Pd1": {"Vzz_1e21_V_per_m2": -4.05, "asymmetry": 0.0, "isotope": "105Pd", "quadrupole_coupling_size_MHz": 64.6, "highest_NQR_line_MHz": 19.4}, "Pd2": {"Vzz_1e21_V_per_m2": -8.2, "asymmetry": 0.0, "isotope": "105Pd", "quadrupole_coupling_size_MHz": 131, "highest_NQR_line_MHz": 39.2}, "Pd3": {"Vzz_1e21_V_per_m2": -4.43, "asymmetry": 0.0, "isotope": "105Pd", "quadrupole_coupling_size_MHz": 70.7, "highest_NQR_line_MHz": 21.2}, "Pd4": {"Vzz_1e21_V_per_m2": 3.43, "asymmetry": 0.72, "isotope": "105Pd", "quadrupole_coupling_size_MHz": 54.8, "highest_NQR_line_MHz": 15.2}, "Pd5": {"Vzz_1e21_V_per_m2": -6.92, "asymmetry": 0.22, "isotope": "105Pd", "quadrupole_coupling_size_MHz": 110, "highest_NQR_line_MHz": 32.8}}}, "ground_state": {"method": "r²SCAN", "program": "our DFT code", "energy_above_hull_meV_per_atom": 15, "magnetic_order": "none"}, "notes_on_the_results": {"notes": ["At Mg1, a coarser mesh of k-points changes the gradient by 14%.", "The gradient at Pd1, Pd2, Pd3, Pd4 and Pd5 is what is left of large parts that cancel. In our repeats of gradients over 0.3 × 10²¹ V/m² that passed our other checks, our DFT code's and VASP's sizes differed by over a quarter at 3 of 36 sites of Pd and 12 of 55 of Pt.", "At W, Pd1, Pd2, Pd3, Pd4 and Pd5, a coarser mesh of k-points may change the gradient by up to a quarter, or by 0.04 × 10²¹ V/m² where it is small."]}, "run_times": {"this_property": ["Our DFT code, r²SCAN single point with electric field gradients (16 atoms, 768 k-points): 24 s on 16 vCPUs (Intel Xeon).", "Our DFT code, r²SCAN single point with electric field gradients (16 atoms, 392 k-points): 85 s on 4 vCPUs (Intel Xeon).", "Together these used 12 vCPU-minutes."]}}